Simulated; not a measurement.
{"formula": "Cu2HgSiSe2S2", "space_group": "Fmm2", "property": "point defect", "of": {"defect": "La on Hg's site"}, "method": {"name": "r²SCAN supercell at one k-point, searched from several starting structures in PBEsol, corrected for its size, and set against HSE06's band edges", "program": "VASP 6.6.1, with our DFT code for the band edges and the permittivity, and pydefect 0.10.1 for the correction"}, "notes": ["Only the nearest neighbours are listed, so longer bonds may be left out.", "The remaining notes are on the crystal's structure and ground state.", "r²SCAN puts Cu's and Ag's filled d levels too high, so such a compound's gap is typically 0.6 to 1.1 eV too narrow, and can close."], "caution": "Some of these results are doubtful; see the notes after them.", "structure": {"cell": {"a": 7.92, "b": 7.962, "c": 10.574}, "sites": [["Cu", "8b", 0.25, 0.25, 0], ["Hg", "4a", 0, 0, 0.2376], ["Si", "4a", 0, 0, 0.7272], ["Se", "8c", 0, 0.2195, 0.8681], ["S", "8d", 0.2167, 0, 0.6043]], "relaxed_in": "r²SCAN", "starting_structure": "a calculated one from the Open Quantum Materials Database"}, "values": {"stable_charges": null, "transition_levels": null, "formation_energy_with_fermi_level_at_valence_band_top_eV": null, "formation_energy_with_fermi_level_in_mid_gap_eV": null}, "ground_state": {"method": "r²SCAN", "program": "our DFT code", "energy_above_hull_meV_per_atom": 23, "magnetic_order": "none"}, "notes_on_the_results": {"notes": ["Charges from +1 to −1 were calculated, in a supercell of 48 atoms whose images lie 10.3 Å apart. There, at one mean-value k-point, away from Γ, VASP relaxed ten defect structures with PBEsol, and then, with r²SCAN, the best at each charge that the defect held. A relaxation stops, often at its first step in the second functional, once it is predicted to gain under 4 meV more in the first or 8 meV in the second, and that gain is counted. One that runs out of steps may have up to 50 meV left. The size correction (after Kumagai and Oba) uses a static permittivity of 10.9 to 17.2 by axis, from our DFT code's perturbation theory with r²SCAN. That functional gives this crystal a direct gap of only 0.53 eV, so the permittivity is a rough one, from a coarse k-mesh that avoids the points of high symmetry.", "The band edges are HSE06's, by our DFT code, 1.3 eV apart. Aligned by the mean electrostatic potential, HSE06's valence-band top lies 0.66 eV below r²SCAN's, and its conduction-band bottom 0.12 eV above r²SCAN's, whose gap is 0.54 eV with the supercell's settings. These values leave out spin–orbit coupling, which hardly changes the ground state's gap. Unless it is said below, a deep level stays put while those edges move, so its depth changes by that edge's shift.", "The defect's levels aren't settled, since at a charge of −1 the whole cell rearranged. Started from the same rearrangement, the perfect supercell gains nothing that matters in PBEsol, so the rearrangement is the defect's own, and reaches too far for this cell.", "The study goes on without counting those runs of the defect, so none of the numbers below is settled. That leaves no calculated state at a charge of −1, though one there may be stable. It may lie far lower, so any formation energy below may be far too high, and any charge beyond those that were calculated is a guess. As the Fermi level rises through the gap, the defect's charge goes from +1 to 0. (+1/0) is shallow: no deeper state of its electron was found, and a hydrogen-like model with a calculated band mass of 0.17 free-electron masses binds it by roughly 0.012 eV.", "At a charge of +1, it has 2 S at 2.74 Å, 3 Se at 2.97 to 3.49 Å and 4 Cu at 3.31 to 3.34 Å, where Hg had 2 Se at 2.63 Å and 2 S at 2.65 Å, and lies 0.8 Å off the site.", "Formation energy, not settled: 1.12 eV with the Fermi level in mid-gap (0.47 eV at the valence-band top and 1.77 eV at the conduction-band bottom), under the conditions of growth that favour the defect most, with chemical potentials, counted from the elements at 0 K, of −5.35 eV for La and 0.00 eV for Hg, in equilibrium with elemental Hg, solid HgSe from the Materials Project, solid Hg₂SiSe₄ (structure by analogy), solid Cu₂HgSiSe₄ from the Materials Project and solid La₃CuSiSe₇ from the Materials Project. These energies put the crystal 23 meV per atom above its competing phases of other formulas, which is within the functional's error, so it is taken as level with them, which narrows the chemical potentials' range or fixes them.", "At a charge of −1 at least one starting structure didn't settle, or rearranged the whole cell, and is left out. Where La has a partly filled d or f shell, its levels are less sure, since r²SCAN misplaces such a shell. At a charge of −1 the extra electrons spread widely from each of the search's usual starting structures that settled in PBEsol, whose conduction band lies too low. So four distorted starting structures were relaxed again at a k-point where that band lies 0.51 eV higher. The lowest structure that kept those electrons localised wasn't the best at that charge back at the usual k-point. A DX centre isn't ruled out.", "These further numbers aren't settled. A state at a charge of −1 isn't counted, since the whole cell rearranged. If it is counted, then by r²SCAN's own states, at +1 and −1, the uncounted state at a charge of −1 misses being stable by 0.40 eV."], "on_the_method": {"known_error": "Twenty donors' levels were 0.15 eV from measured ones on average, but the seven deeper than 0.1 eV were 0.4 off and the worst 1.4; formation energies were 0.5 eV off for Schottky and Frenkel pairs, nearly all in halides, and a like calculation of neutral oxygen vacancies was 0.8 eV off."}}, "run_times": {"this_property": ["Our DFT code, r²SCAN single point (8 atoms, 4×4×4 k-mesh): 5 s on 4 vCPUs (AMD EPYC).", "Our DFT code, HSE06 single point with band energies (8 atoms, 5×5×5 k-mesh, bands at 2 k-points): 83 s on 16 vCPUs (AMD EPYC).", "Our DFT code, r²SCAN single point with band energies (8 atoms, 5×5×5 k-mesh, bands at 4 k-points): 11 s on 4 vCPUs (AMD EPYC).", "Our DFT code, r²SCAN DFPT permittivity and Born charges with their ground state (8 atoms, 4×4×4 k-mesh): 7.1 min on 4 vCPUs (AMD EPYC).", "Our DFT code, r²SCAN DFPT Γ-point phonons with their ground state (8 atoms, 4×4×4 k-mesh): 27 s on 16 vCPUs (AMD EPYC).", "pydefect, finite-size charge corrections, 11 runs: 2 to 3 s each on 4 vCPUs (AMD EPYC), summing to 24 s.", "Its runs, timed or not, include those on the perfect crystal, and any on an element, but not those behind its hull of competing phases."]}}